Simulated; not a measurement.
{"formula": "Ca2Zr3O8", "space_group": "C2/m", "property": "band gap", "method": {"name": "HSE06, without phonons or spin–orbit coupling, but for the values that name the coupling", "program": "dft"}, "notes": ["HSE06's band edges were sought on its k-mesh, at points where the ground state's bands lie at or near their edges, and where its own levels pointed to a narrower gap. So a place that symmetry doesn't fix is usually taken from those bands, and is only rough.", "Coordinates of k are in the reciprocal axes of the conventional cell."], "caution": "The crystal's structure or ground state is in some doubt; see the notes after the results.", "values": {"band_gap_eV": 5.4, "gap_type": "indirect", "valence_top_at": "near k = (0, 0.58, 0)", "conduction_bottom_at": "zone-boundary point k = (0, 0, 0.5)", "least_direct_gap_eV": 5.51, "least_direct_gap_at": "near k = (0.25, 0.01, −0.49)", "band_gap_with_spin_orbit_eV": 5.4}, "structure": {"cell": {"a": 11.301, "b": 6.514, "c": 5.422, "beta": 111.2}, "sites": [["Ca", "4i", 0.2799, 0, 0.849], ["Zr", "2a", 0, 0, 0], ["Zr", "4h", 0, 0.2639, 0.5], ["O", "4i", 0.1017, 0, 0.4138], ["O", "4i", 0.3968, 0, 0.5687], ["O", "8j", 0.1109, 0.2185, 0.8974]], "relaxed_in": "r²SCAN", "starting_structure": "a calculated one from the Open Quantum Materials Database"}, "ground_state": {"method": "r²SCAN", "program": "dft", "energy_above_hull_meV_per_atom": 59, "band_gap_eV": 4.33, "magnetic_order": "none"}, "notes_on_the_results": {"notes": ["Spin–orbit coupling doesn't change the gap in r²SCAN on this structure, and so is taken not to change HSE06's.", "The remaining notes are on the crystal's structure and ground state.", "Learned potentials relaxed some other structures of this formula and put them higher, and DFT didn't calculate them, so one may still be lower."], "on_the_method": {"known_error": "In our tests on crystals other than halides to which it gave 4 to 6 eV, HSE06 missed 14 measured band gaps by 0.4 eV on average, nearly always too narrow, and 28 edges of absorption by as much, either way."}}, "run_times": {"this_property": ["HSE06 single point with band energies (13 atoms, 30 k-points, bands at 9 k-points): 20 s on 16 vCPUs (AMD EPYC).", "r²SCAN+SOC single point with band energies (13 atoms, 60 k-points, with a search for the band edges over many further k-points): 12 s on 16 vCPUs (AMD EPYC).", "Together these used 8.5 vCPU-minutes.", "Of these, the runs added for a study of the band edges with spin–orbit coupling (methods run: r²SCAN+SOC) used 3.2 vCPU-minutes.", "A calculation may also rest on runs that weren't added for it."]}}